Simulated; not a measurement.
{"formula": "La6BiAs2Se3", "space_group": "C2/m", "property": "optical response and colour of a metal", "method": {"name": "r²SCAN+rVV10", "program": "dft", "known_error": "In our tests on 21 metals, its reflectance near 633 nm missed the measured one by 4 percentage points in the median, but by 19 to 28 in copper, TiN and AuAl₂, and in an earlier test by 38 in VN."}, "notes": ["The spectrum is that of independent particles, without local fields or spin–orbit coupling. The free electrons' damping isn't calculated, but taken as 0.1 eV. The transitions between bands are smeared by 0.1 eV, and their lifetimes, which would smooth peaks and dips, are left out.", "A reflectance is a flat surface's at normal incidence, and the colour is that of its mirror reflection in daylight. They and ε are means over polarisations. The film is free-standing and has that mean ε, and the sunlight is AM1.5G. The sphere is far smaller than the wavelength, and a value for a range is a mean over photon energy.", "r²SCAN+rVV10 misplaces the f levels of La, so the transitions from or to them are unreliable.", "The lowest plasmon is taken as the first energy at which ε₁ rises through zero with an ε₂ under 2, or under 5 if that zero is sharp. The strongest peak of energy loss can lie far higher."], "structure": {"cell": {"a": 19.096, "b": 4.39, "c": 8.788, "beta": 102.9}, "sites": [["La", "4i", 0.169, 0, 0.5784], ["La", "4i", 0.1717, 0, 0.095], ["La", "4i", 0.4964, 0, 0.7357], ["Bi", "2a", 0, 0, 0], ["As", "4i", 0.3322, 0, 0.6653], ["Se", "2c", 0, 0, 0.5], ["Se", "4i", 0.3356, 0, 0.1668]], "relaxed_in": "r²SCAN+rVV10", "starting_structure": "a calculated one from the Alexandria database"}, "values": {"unscreened_plasma_energy_of_free_electrons_eV": 3.36, "least_unscreened_plasma_energy_over_polarisations_eV": 2.95, "polarisation_of_plasmon_and_onset": "in the direction in which the crystal conducts best", "lowest_plasmon_eV": 1.36, "interband_onset_eV": null, "width_of_clear_window_above_plasmon_eV": 0.3, "reflectance_percent": {"450 nm": 28, "550 nm": 29, "633 nm": 23, "650 nm": 22}, "permittivity_at_633_nm": {"ε1": 7.0, "ε2": 3.0}, "interband_ε2": {"0.5 eV": 14, "0.75 eV": 3.7, "1 eV": 1.5, "1.25 eV": 0.87, "1.5 eV": 0.81, "2 eV": 3.1, "3 eV": 6.2, "5 eV": 7.7}, "colour_CIELAB": {"L*": 59, "a*": -5, "b*": -2, "C*": 6}, "sunlight_absorbed_by_an_opaque_piece_percent": 61, "daylight_through_a_10_nm_film_percent": 57, "width_of_hyperbolic_range_eV": 0.0, "absorption_of_a_small_sphere_in_water_um2_per_um3": {"400 to 700 nm": 10, "700 to 1350 nm": 18}, "mean_interband_ε2_from_800_to_2500_nm": 2.9}, "ground_state": {"method": "r²SCAN+rVV10", "program": "dft", "energy_above_hull_meV_per_atom": 26, "magnetic_order": "none"}, "notes_on_the_results": {"notes": ["The free electrons' plasma energy is 3.36 eV (3.7 at 6° from a, 3.4 along b and 2.9 nearly perpendicular to the ab plane). The plasmon is given for light polarised in the direction in which the crystal conducts best. With the transitions between bands, the lowest plasmon lies at 1.36 eV, where that polarisation's ε₁ rises through zero and ε₂, with the free electrons' part, is 1.0.", "Up to 8 eV, the mean ε₂ of the transitions between bands has a local peak of 8.7 at 4.4 eV. For light polarised in the direction in which the crystal conducts best, the ε₂ of the transitions between bands is already over 1 at 0.3 eV, the lowest energy that is looked at, so no onset is given. But it falls under 1 higher up. Counting only energies below 5 eV, it stays there longest from 0.95 eV, and that stretch ends at 1.66 eV. It stays under 1 from the plasmon up to 1.66 eV, which is a clear window of 0.30 eV.", "Between 0.5 and 5 eV, a small sphere of it in water absorbs with its most prominent peak at 1.20 eV, where its cross-section for each volume is 80 μm² per μm³ and ε is −3.5 + 1.4i for the polarisation that absorbs most. The sphere's plasmon needs ε₁ near −3.5 and a small ε₂.", "From 6.41 eV to 6.73 eV, ε₁ is negative for one polarisation and positive for another. But to count as hyperbolic it has to be larger in size than ε₂ in both, and no such range is 0.05 eV wide. Within that stretch it comes nearest at 6.58 eV, where ε is −1.1 + 9.0i at 51° from a and 0.96 + 7.9i at 38° from c."]}, "run_times": {"this_property": ["r²SCAN+rVV10 single point with independent-particle optics (12 atoms, 200 k-points, 100-point k-mesh for the optics, 250 bands, k·p interpolation between the k-points): 1.9 min on 16 vCPUs (AMD EPYC)."]}}